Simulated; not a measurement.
{"what": "The least recoil energy that knocks H off a surface, as in sputtering and in the ion step of plasma atomic layer etching", "surface": "Ru(0001), with a full layer of H in fcc hollows", "kick": "It's given to the H atom, along the outward normal.", "series": "Other records change the material, its ending, the modifier, its coverage, the kicked atoms or the angle.", "method": "Born–Oppenheimer molecular dynamics in plane-wave PAW DFT, with r²SCAN in VASP, a cutoff of 400 eV and no dipole correction. It has a shifted 2×2 mesh, Gaussian smearing of 0.2 eV, whose free energy it follows, and the PAW files H and Ru.", "search": "The kicked atoms are given one common velocity, and the rest start still, at 0 K. Velocity Verlet moves them on VASP's forces, with no thermostat and a time step that keeps each move under about 0.1 Å. As bonds stretch, the electrons are solved again from spin-polarised starts, and a lower state is taken. A trial near the threshold then goes back to about where that state became the lower. The energy that it still gains is added to the outward motion of the kicked atoms and their ligands. A trial ends once the leading atom has turned back, or has come clear, with whatever it carries, by 2.5 Å more than the covalent radii's sum and at least 4 Å, or by 0.8 Å less once it's over the whole slab and pulled by under 0.2 eV/Å. One that does neither in 1.6 ps or 700 steps, or that nears the slab's next image, counts as not leaving. One that is clear counts as leaving if it has energy to spare. That is its kinetic energy along the normal, less the binding that remains and the numerical drift of the total energy, of which a hot molecule, or one with atoms that weren't kicked, is charged only its rise's share. The binding comes from the slab and the fragment calculated apart, each neutral and as it stands. Kicks are tried until one that takes it off and one that doesn't lie within 6%. That assumes that a stronger kick never does less, which can fail where the atom runs into others or can take them with it. Where that seemed likely, a weaker kick was tried too.", "limits": "This is one site and one direction, and counts only the first flight. What leaves is taken to be neutral, and the electrons stay in their lowest state that was found. Their total spin is free to change, which a real flight may be too quick for, and would then cost more. There are no vibrations, which would spread the threshold, and no spin–orbit coupling, which would lower it for a heavy open-shell atom. It isn't the ion energy at which sputtering begins, since an ion passes on only part of its energy, and that has to be turned outwards.", "check_against_measurements": "Three thresholds in r²SCAN were checked against electron-beam damage. A threshold's largest part is the energy to free an atom, which was checked by 24 elements' cohesive energies, without zero-point or spin–orbit terms. In r²SCAN those are a mean of 0.36 eV (6%) off, and the differences between elements 0.51 eV (25%), of which 94% have the right sign. The three thresholds meet the marks that were set beforehand, but those differences miss theirs, of 20%, so a comparison between elemental solids is rough. Its bonds to other elements weren't checked.", "slab": "Ru₆₄H₁₆, over 101 Å². The slab was cut from the bulk crystal, with 4 atomic layers. The lowest 2 are held at the bulk's places. Its lattice is r²SCAN+rVV10's, from our DFT code. Its free atoms were relaxed in r²SCAN in VASP, to a largest force of 0.04 eV/Å.", "threshold_in_r²SCAN": {"eV": 2.91, "between_eV": [2.827, 2.982], "found": "where the spare energy vanishes, by interpolation", "the_H_leaves_just_above_it_as": "H", "ratio_to_the_frozen_removal_energy": 1.0}, "the_kicked_atoms": {"about": "In r²SCAN, before the kick. Bonds are judged by distance, up to 1.25 times the covalent radii's sum, but none is counted between a compound's cations, and only one for an H on a non-metal. Bader's charges scatter by about 0.1 e between like atoms.", "kicked_mass_Da": 1.0, "depth_of_the_H_under_the_highest_atom_Å": 0.0, "bonds_to_the_rest_Å": {"H–Ru": [1.87, 1.87, 1.87]}, "Bader_charges_e": {"the_kicked_H": -0.21, "mean_of_the_atoms_that_hold_it": {"Ru": 0.18}}}, "frozen_removal_energy": {"about": "The energy to take the kicked atoms far away with every atom frozen, theirs and the slab's, as single points on the r²SCAN structure. The slab and the free atoms are each neutral, and each the lowest that a few starting spins led to. The other methods start from r²SCAN's electronic states, and only rVV10 has long-range dispersion. Nothing relaxes, so it's more than a desorption energy.", "eV": {"r²SCAN": 2.9, "r²SCAN+rVV10": 2.94, "PBEsol": 3.06, "RPBE": 2.62}, "the_methods": "agree that it costs energy", "spread_eV": 0.43, "spread_%_of_r²SCAN's": 14.8, "moments_in_r²SCAN_μB": {"free H": 1, "the slab that is left": 0.08}}, "trials_in_r²SCAN": [{"kick_eV": 2.827, "outcome": "H comes clear, but would fall back", "after_fs": 29, "steps_calculated": 29, "highest_rise_Å": 2.28, "kinetic_energy_along_the_normal_eV": 0.01, "binding_that_remains_eV": 0.1, "spare_eV": -0.08, "gained_by_changes_of_spin_state_eV": 0.01, "drift_of_the_total_energy_%_of_the_kick": -0.4}, {"kick_eV": 2.982, "outcome": "H leaves", "after_fs": 21, "steps_calculated": 28, "highest_rise_Å": 2.36, "kinetic_energy_along_the_normal_eV": 0.15, "binding_that_remains_eV": 0.09, "spare_eV": 0.07, "gained_by_changes_of_spin_state_eV": 0.01, "drift_of_the_total_energy_%_of_the_kick": -0.5}, {"kick_eV": 4.357, "outcome": "H leaves", "after_fs": 11, "steps_calculated": 26, "highest_rise_Å": 2.32, "kinetic_energy_along_the_normal_eV": 1.54, "binding_that_remains_eV": 0.1, "spare_eV": 1.45, "gained_by_changes_of_spin_state_eV": 0.06, "drift_of_the_total_energy_%_of_the_kick": -0.3}], "the_slowest_flight_that_left": {"about": "In r²SCAN, after the kick of 2.982 eV. The rise, the kinetic energy and the pull are along the normal, for the centre of mass of the kicked atoms with any ligands that hung on them, less any that have broken away. Their moment is that within the PAW spheres, which hold only part of it.", "columns": ["fs", "rise_Å", "kinetic_energy_eV", "the_cell's_potential_energy_eV", "pull_back_eV_per_Å", "moment_μB"], "rows": [[2.33, 0.54, 2.39, 0.59, 1.92, 0.0], [5.17, 1.06, 1.27, 1.71, 2.11, 0.0], [9.47, 1.58, 0.47, 2.5, 0.83, 0.29], [14.95, 2.01, 0.24, 2.72, 0.34, 0.35]], "hardest_pull_eV_per_Å": 2.18, "at_a_rise_of_Å": 0.89, "as_H_comes_clear": {"angle_from_the_normal_deg": 2, "kinetic_energy_of_its_sideways_motion_eV": 0.0, "kinetic_energy_of_the_slab_eV": 0.02, "largest_move_of_an_atom_of_the_slab_Å": 0.03}}, "least_energy_of_a_particle_that_could_give_the_kick": {"about": "By the kinematics of one elastic head-on collision, from the r²SCAN threshold. They hold only for one direct hit from behind the atom, as by an electron that has crossed a thin foil, and aren't thresholds for a plasma's ions.", "an_ion_eV": {"He": 4.52, "Ne": 16.0, "Ar": 30.3, "Kr": 61.9, "Xe": 96.1}, "an_electron_keV": 1.34}, "tests_of_the_method": {"The frozen removal energy in r²SCAN on a shifted 3×3 mesh": {"eV": 2.89, "difference_eV": -0.01, "difference_%": -0.3}}, "structure": {"about": "In Å, with atoms counted from 0.", "cell": [[10.788, 0.0, 0.0], [-5.394, 9.343, 0.0], [0.0, 0.0, 21.4]], "symbols": ["Ru", "Ru", "Ru", "Ru", "Ru", "Ru", "Ru", "Ru", "Ru", "Ru", "Ru", "Ru", "Ru", "Ru", "Ru", "Ru", "Ru", "Ru", "Ru", "Ru", "Ru", "Ru", "Ru", "Ru", "Ru", "Ru", "Ru", "Ru", "Ru", "Ru", "Ru", "Ru", "Ru", "Ru", "Ru", "Ru", "Ru", "Ru", "Ru", "Ru", "Ru", "Ru", "Ru", "Ru", "Ru", "Ru", "Ru", "Ru", "Ru", "Ru", "Ru", "Ru", "Ru", "Ru", "Ru", "Ru", "Ru", "Ru", "Ru", "Ru", "Ru", "Ru", "Ru", "Ru", "H", "H", "H", "H", "H", "H", "H", "H", "H", "H", "H", "H", "H", "H", "H", "H"], "positions": [[0.0, 1.557, 2.0], [-1.348, 3.893, 2.0], [-2.697, 6.228, 2.0], [-4.045, 8.564, 2.0], [2.697, 1.557, 2.0], [1.348, 3.893, 2.0], [0.0, 6.228, 2.0], [-1.348, 8.564, 2.0], [5.394, 1.557, 2.0], [4.045, 3.893, 2.0], [2.697, 6.228, 2.0], [1.348, 8.564, 2.0], [8.091, 1.557, 2.0], [6.743, 3.893, 2.0], [5.394, 6.228, 2.0], [4.045, 8.564, 2.0], [1.348, 0.779, 4.126], [0.0, 3.114, 4.126], [-1.348, 5.45, 4.126], [-2.697, 7.786, 4.126], [4.045, 0.779, 4.126], [2.697, 3.114, 4.126], [1.348, 5.45, 4.126], [0.0, 7.786, 4.126], [6.743, 0.779, 4.126], [5.394, 3.114, 4.126], [4.045, 5.45, 4.126], [2.697, 7.786, 4.126], [9.44, 0.779, 4.126], [8.091, 3.114, 4.126], [6.743, 5.45, 4.126], [5.394, 7.786, 4.126], [-0.001, 1.559, 6.236], [-1.351, 3.894, 6.236], [-2.698, 6.23, 6.237], [-4.048, 8.566, 6.236], [2.695, 1.559, 6.236], [1.347, 3.893, 6.237], [-0.002, 6.23, 6.236], [-1.35, 8.565, 6.237], [5.393, 1.559, 6.236], [4.043, 3.894, 6.236], [2.696, 6.23, 6.236], [1.346, 8.566, 6.236], [8.089, 1.559, 6.236], [6.741, 3.893, 6.236], [5.391, 6.23, 6.236], [4.044, 8.565, 6.236], [1.346, 0.779, 8.344], [-0.002, 3.116, 8.342], [-1.35, 5.451, 8.344], [-2.7, 7.787, 8.343], [4.043, 0.78, 8.344], [2.696, 3.116, 8.344], [1.346, 5.452, 8.345], [-0.001, 7.787, 8.345], [6.74, 0.78, 8.344], [5.392, 3.116, 8.342], [4.043, 5.451, 8.344], [2.694, 7.787, 8.343], [9.438, 0.78, 8.344], [8.09, 3.116, 8.344], [6.74, 5.451, 8.344], [5.393, 7.787, 8.344], [9.437, 2.337, 9.378], [8.089, 4.673, 9.377], [-4.047, 7.007, 9.378], [10.786, 0.001, 9.379], [1.348, 2.337, 9.377], [-0.002, 4.672, 9.378], [-1.352, 7.009, 9.378], [2.697, 0.002, 9.378], [4.045, 2.337, 9.378], [2.696, 4.672, 9.379], [1.348, 7.009, 9.38], [5.391, 0.003, 9.378], [6.741, 2.338, 9.377], [5.392, 4.671, 9.378], [4.045, 7.009, 9.378], [8.089, 0.002, 9.378]], "held_atoms": [0, 1, 2, 3, 4, 5, 6, 7, 8, 9, 10, 11, 12, 13, 14, 15, 16, 17, 18, 19, 20, 21, 22, 23, 24, 25, 26, 27, 28, 29, 30, 31], "kicked_atoms": [64], "direction_of_the_kick": [0, 0, 1], "moves_of_over_0.2_Å_by_the_end_of_the_trial_at_2.982_eV": {"H 64": [0.02, -0.02, 2.36]}}, "run_times": ["r²SCAN relaxation in VASP (80 atoms): 1,401 s on 32 vCPUs (AMD EPYC).", "single point in VASP (r²SCAN), 7 runs (79 to 80 atoms): 320 to 1,852 s each on 32 vCPUs (AMD EPYC, Intel Xeon).", "single points of a free atom or molecule in VASP, in several spin states (r²SCAN) (1 atoms): 19 s on 16 vCPUs (Intel Xeon).", "a leg of a r²SCAN trajectory in VASP, 3 runs (80 atoms): 3,528 to 4,520 s each on 32 vCPUs (AMD EPYC).", "single points in VASP (r²SCAN, r²SCAN+rVV10, PBEsol, RPBE), 2 runs (79 to 80 atoms): 353 to 422 s each on 32 vCPUs (AMD EPYC, Intel Xeon).", "single points of a free atom or molecule in VASP, in several spin states (r²SCAN, r²SCAN+rVV10, PBEsol, RPBE) (1 atoms): 44 s on 16 vCPUs (Intel Xeon).", "r²SCAN single point in VASP, with Bader's charges by critic2 (80 atoms): 212 s on 32 vCPUs (AMD EPYC)."]}